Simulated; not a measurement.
{"formula": "Cu2HgGeSeS3", "space_group": "Cm", "property": "band gap", "method": {"name": "HSE06, without phonons or spin–orbit coupling, but for the values that name the coupling", "program": "dft", "known_error": "In our tests on 80 compounds of Cu or Ag, HSE06 missed the measured gap by 0.35 eV on average, and was usually too narrow."}, "notes": ["The change that spin–orbit coupling makes to the gap is from HSE06 made self-consistent with it.", "The remaining notes are on the crystal's structure and ground state.", "The ground state's two gaps alone don't show whether spin–orbit coupling has inverted the bands."], "structure": {"cell": {"a": 7.894, "b": 7.878, "c": 6.595, "beta": 126.22}, "sites": [["Cu", "4b", 0, 0.2351, 0], ["Hg", "2a", 0.4913, 0, 0.4837], ["Ge", "2a", 0.9817, 0, 0.4805], ["Se", "2a", 0.355, 0, 0.7648], ["S", "2a", 0.894, 0, 0.7505], ["S", "4b", 0.3546, 0.2751, 0.2156]], "relaxed_in": "r²SCAN", "starting_structure": "a calculated one from the Open Quantum Materials Database"}, "values": {"band_gap_eV": 0.94, "gap_type": "direct", "valence_top_at": "Γ", "conduction_bottom_at": "Γ", "least_direct_gap_eV": 0.94, "band_gap_with_spin_orbit_eV": 0.94, "least_direct_gap_with_spin_orbit_eV": 0.94}, "ground_state": {"method": "r²SCAN", "program": "dft", "energy_above_hull_meV_per_atom": 24, "band_gap_eV": 0.23, "band_gap_with_spin_orbit_eV": 0.22, "magnetic_order": "none"}, "run_times": {"this_property": ["HSE06 single point with band energies, 4 runs (8 atoms): from 50 s (100 k-points, bands at 3 k-points) to 61 s (75 k-points, bands at 3 k-points) on 16 vCPUs (AMD EPYC), summing to 3.7 min.", "HSE06 single point, 2 runs (8 atoms): 29 s (75 k-points) and 2.1 min (100 k-points) on 16 vCPUs.", "HSE06+SOC single point with band energies, 2 runs (8 atoms, 75 k-points): 5.5 min (bands at 1 k-point) and 6.5 min (bands at 5 k-points) on 16 vCPUs (AMD EPYC).", "Together these used 4.9 vCPU-hours."]}}